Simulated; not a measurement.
{"formula": "Ru2NbSi", "space_group": "P4/mmm", "property": "Mössbauer parameters", "of": {"nucleus": "99Ru"}, "method": {"name": "r²SCAN", "program": "dft", "known_error": "In our tests its isomer shifts missed 11 measured ones by 0.06 mm/s on average, of a range of 1.9."}, "notes": ["The parameters are for atoms at rest. Velocities are for the γ ray of 89.4 keV. The coupling is eQVzz, for the excited level's tabulated quadrupole moment Q of +231 mb (Stone, IAEA, INDC(NDS)-0833, 2021).", "The isomer shift is against Ru metal, from the density at the nucleus by a straight line that is fitted to the measured shifts of 11 sites. Four of those are complex ions, which we calculated in salts of our own choice. We haven't compared this nucleus's calculated couplings with measured ones."], "values": {"sites": {"Ru": {"isomer_shift_mm_per_s": -0.23, "quadrupole_coupling_mm_per_s": -0.07, "Vzz_1e21_V_per_m2": -0.92, "asymmetry": 0, "Vzz_axis": "along c (towards a neighbouring Ru)"}}}, "structure": {"cell": {"a": 2.953, "c": 6.413}, "sites": [["Ru", "2g", 0, 0, 0.2822], ["Nb", "1c", 0.5, 0.5, 0], ["Si", "1d", 0.5, 0.5, 0.5]], "relaxed_in": "r²SCAN", "starting_structure": "a calculated one from the Alexandria database"}, "ground_state": {"method": "r²SCAN", "program": "dft", "energy_above_hull_meV_per_atom": 61, "magnetic_order": "none"}, "notes_on_the_results": {"notes": ["By Löwdin's projections, Ru's d orbitals hold 7.46 electrons, and dxy + dx²−y² − (dxz + dyz)/2 − dz² is 0.00, with z along the axis of Vzz. These counts move charge from anions to cations, so they compare only between sites with like neighbours, and to about 0.03 electron. A positive imbalance makes Vzz more positive, but uneven p orbitals, which aren't counted, often outweigh it."]}, "run_times": {"this_property": ["r²SCAN single point with electric field gradients (4 atoms, 17,496 k-points): 12 s on 16 vCPUs (AMD EPYC).", "r²SCAN single point with electric field gradients (4 atoms, 7,056 k-points): 14 s on 4 vCPUs (Intel Xeon).", "r²SCAN single point (4 atoms, 3,584 k-points): 15 s on 4 vCPUs (AMD EPYC).", "Together these used 5.1 vCPU-minutes."]}}